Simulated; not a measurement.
{"formula": "BaIrSn5", "space_group": "P4/mmm", "property": "relaxed structure and formation energy", "method": {"name": "r²SCAN", "program": "dft", "known_error": "On alloys and other crystals with few anions or none in our tests, it missed measured formation enthalpies by 0.05 eV per atom and volumes by 1.5% on average. Its competing phases and elements may have used any of our builds. Put on one zero, their energies agreed within 0.13 meV per atom in nine of ten, but about one magnetic run in fifty ended in another state."}, "notes": ["A learned potential took the relaxation's first steps, and DFT finished it. No distortion of lower symmetry was looked for, except any that an order of spins or orbitals brings, so the crystal may be unstable against one.", "The values with spin–orbit coupling rest on a further run, with no atom moved. All the others leave it out.", "The hull is built from a list of measured and predicted phases of these elements, in the same method. Most of those were relaxed by a learned potential and then loosely by DFT, which in a few left the potential's cell as it was.", "In our tests the cohesive energies of 22 transition metals missed by 0.4 eV per atom on average, and a compound carries its elements' errors in proportion.", "The states at the Fermi level are averaged over about 0.1 eV.", "A label such as Sn1 counts that element's sites, in the structure's order.", "The formation energy is relative to bcc Ba, fcc Ir and grey Sn.", "Our list of phases has no other structure of this formula, so none was compared.", "r²SCAN puts grey tin, the reference for Sn, about 0.1 eV per atom too far below white tin, the metal (against the real difference in Mehl et al., arXiv:2010.07168). So a metal's formation energy can be about 0.1 eV too high for each Sn atom, as our fit to measured intermetallics also finds, with a wide scatter. That changes its energy above the hull only where elemental Sn is a competing phase."], "structure": {"cell": {"a": 4.796, "c": 7.964}, "sites": [["Ba", "1a", 0, 0, 0], ["Ir", "1b", 0, 0, 0.5], ["Sn", "1c", 0.5, 0.5, 0], ["Sn", "4i", 0, 0.5, 0.3128]], "relaxed_in": "r²SCAN", "before_relaxation": {"source": "a calculated one from the Alexandria database", "space_group": "P4/mmm", "cell": {"a": 4.816, "c": 8.068}, "sites": [["Ba", "1a", 0, 0, 0], ["Ir", "1b", 0, 0, 0.5], ["Sn", "1c", 0.5, 0.5, 0], ["Sn", "4i", 0, 0.5, 0.3134]]}}, "values": {"formation_energy_eV_per_atom": -0.3, "energy_above_hull_meV_per_atom": 126, "cohesive_energy_eV_per_atom": 3.94, "band_gap_eV": 0.0, "states_at_fermi_level_per_eV_per_atom": 0.28, "unenhanced_sommerfeld_coefficient_mJ_per_K2_per_mol_of_atoms": 0.66, "density_g_per_cm3": 8.37, "volume_Å3_per_atom": 26.17, "magnetic_order": "none", "formation_energy_with_spin_orbit_eV_per_atom": -0.292, "band_gap_with_spin_orbit_eV": 0.0, "states_at_fermi_level_with_spin_orbit_per_eV_per_atom": 0.29, "dimensions_of_bonding": 3, "is_polar": false, "nearest_neighbours_Å": {"Ir–Sn": 2.82, "Ba–Sn": 3.39}, "neighbours": {"Ba": "12 Sn (4 at 3.39 and 8 at 3.46 Å) [cuboctahedron]", "Ir": "8 Sn at 2.82 Å [cube]", "Sn1": "4 Ba at 3.39 Å and 8 Sn at 3.46 Å [cuboctahedron]", "Sn2": "2 Ir at 2.82 Å, 7 Sn (1 at 2.98, 4 at 3.39 and 2 at 3.46 Å) and 2 Ba at 3.46 Å"}, "shortest_distances_of_other_pairs_Å": {"Ba–Ir": 3.98}, "lowest_mixture_of_other_formulas": [{"formula": "BaSn2", "space_group": "P-3m1", "share_of_atoms": 0.429, "formation_energy_eV_per_atom": -0.696, "structure_is_from": "the Materials Project"}, {"formula": "IrSn2", "space_group": "Fm-3m", "share_of_atoms": 0.429, "formation_energy_eV_per_atom": -0.298, "structure_is_from": "the Materials Project"}, {"formula": "Sn", "share_of_atoms": 0.143}], "energy_above_that_mixture_meV_per_atom": 126}, "notes_on_the_results": {"notes": ["No lower state came from starting with parallel or opposed spins."]}, "run_times": {"relaxation_and_ground_state": ["The learned potential PET-MAD, first guess at the structure, which DFT may not use (7 atoms): 10 s on 4 vCPUs (AMD EPYC).", "r²SCAN single point, 9 runs: from 10 s (7 atoms, 192 k-points, light settings) to 41 s (14 atoms, 128 k-points, spin-polarised, light settings) on 4 vCPUs (Intel Xeon), summing to 3.1 min.", "r²SCAN single point (14 atoms, 96 k-points, spin-polarised, light settings): 13 s on 16 vCPUs (Intel Xeon).", "r²SCAN relaxation (7 atoms, 192 k-points, 5 steps): 21 s on 4 vCPUs (Intel Xeon).", "r²SCAN single point with band energies (7 atoms, 256 k-points, bands at 144 k-points): 23 s on 4 vCPUs (Intel Xeon).", "r²SCAN single point with density of states (7 atoms, 108 k-points, 864-point k-mesh for the density of states): 19 s on 4 vCPUs (Intel Xeon).", "r²SCAN+SOC single point with density of states (7 atoms, 108 k-points, 864-point k-mesh for the density of states): 18 s on 16 vCPUs (Intel Xeon).", "Together these used 26 vCPU-minutes."]}}